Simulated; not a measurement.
{"formula": "La5CO4", "space_group": "I4/m", "property": "optical response and colour of a metal", "method": {"name": "r²SCAN", "program": "dft", "known_error": "In our tests on 21 metals, its reflectance near 633 nm missed the measured one by 4 percentage points in the median, but by 19 to 28 in copper, TiN and AuAl₂, and in an earlier test by 38 in VN."}, "notes": ["The spectrum is that of independent particles, without local fields or spin–orbit coupling. The free electrons' damping isn't calculated, but taken as 0.1 eV. The transitions between bands are smeared by 0.1 eV, and their lifetimes, which would smooth peaks and dips, are left out.", "A reflectance is a flat surface's at normal incidence, and the colour is that of its mirror reflection in daylight. They and ε are means over polarisations. The film is free-standing and has that mean ε, and the sunlight is AM1.5G. The sphere is far smaller than the wavelength, and a value for a range is a mean over photon energy.", "r²SCAN misplaces the f levels of La, so the transitions from or to them are unreliable.", "The lowest plasmon is taken as the first energy at which ε₁ rises through zero with an ε₂ under 2, or under 5 if that zero is sharp. The strongest peak of energy loss can lie far higher. Over 8 eV ε₁ often grazes zero, so the plasmon can be many eV wide, and another zero could have counted. Its energy hasn't been tested against measurement."], "caution": "The crystal's structure or ground state is in some doubt; see the notes after the results.", "structure": {"cell": {"a": 8.257, "c": 5.234}, "sites": [["La", "2a", 0, 0, 0], ["La", "8h", 0.2004, 0.4007, 0], ["C", "2b", 0, 0, 0.5], ["O", "8h", 0.1068, 0.7015, 0]], "relaxed_in": "r²SCAN", "starting_structure": "a guess, made by putting other elements into another crystal's structure, and relaxing or resizing it with learned potentials"}, "values": {"unscreened_plasma_energy_of_free_electrons_eV": 4.99, "least_unscreened_plasma_energy_over_polarisations_eV": 4.86, "polarisation_of_plasmon_and_onset": "none, as they are those of the mean ε", "lowest_plasmon_eV": 12.47, "interband_onset_eV": null, "reflectance_percent": {"450 nm": 14, "550 nm": 30, "633 nm": 37, "650 nm": 41}, "permittivity_at_633_nm": {"ε1": -1.3, "ε2": 3.5}, "interband_ε2": {"0.5 eV": 22, "0.75 eV": 6.8, "1 eV": 3.8, "1.25 eV": 2.7, "1.5 eV": 2.5, "2 eV": 3.3, "3 eV": 2.6, "5 eV": 2.8}, "plasmonic_quality_−ε1/ε2_at_633_nm": 0.38, "colour_CIELAB": {"L*": 61, "a*": 2, "b*": 26, "C*": 26}, "sunlight_absorbed_by_an_opaque_piece_percent": 44, "daylight_through_a_10_nm_film_percent": 70, "width_of_hyperbolic_range_eV": 0.0, "absorption_of_a_small_sphere_in_water_um2_per_um3": {"400 to 700 nm": 34, "700 to 1350 nm": 20}, "mean_interband_ε2_from_800_to_2500_nm": 5.7}, "ground_state": {"method": "r²SCAN", "program": "dft", "energy_above_hull_meV_per_atom": 3, "magnetic_order": "none"}, "notes_on_the_results": {"notes": ["The free electrons' plasma energy is 4.99 eV (4.9 across c and 5.2 along c). The mean ε₁ first rises through zero at 2.45 eV, but with an ε₂ of 2.9 that is too damped to count as a plasmon. With such a loss a zero counts only if its width is under a fifth of its energy, and this one's width is 1.47 eV. The lowest zero that is sharp, or has little loss, is the plasmon at 12.47 eV.", "Up to 8 eV, the mean ε₂ of the transitions between bands has local peaks of 3.5 at 2.1 eV and 3.3 at 4.4 eV. It is already over 1 at 0.3 eV, the lowest energy that is looked at, so no onset is given. A clear window, in which it stays under 1 just above the plasmon, is looked for only where the plasmon lies under 5 eV.", "At 633 nm, depending on the polarisation, it reflects 35% across c and 40% along c, a contrast of 5 points.", "Between 0.5 and 5 eV, a small sphere of it in water absorbs with its most prominent peak at 1.75 eV, where its cross-section for each volume is 75 μm² per μm³ and ε is −3.5 + 2.0i for the polarisation that absorbs most. The sphere's plasmon needs ε₁ near −3.5 and a small ε₂.", "From 2.37 eV to 2.63 eV, ε₁ is negative for one polarisation and positive for another. But to count as hyperbolic it has to be larger in size than ε₂ in both, and no such range is 0.05 eV wide. Within that stretch it comes nearest at 2.47 eV, where ε is 0.42 + 2.4i across c and −0.61 + 3.8i along c.", "The remaining notes are on the crystal's structure and ground state.", "Learned potentials relaxed some other structures of this formula and put them higher, and DFT didn't calculate them, so one may still be lower."]}, "run_times": {"this_property": ["r²SCAN single point with independent-particle optics (10 atoms, 320 k-points, 80-point k-mesh for the optics, 158 bands, k·p interpolation between the k-points): 79 s on 4 vCPUs (AMD EPYC)."]}}